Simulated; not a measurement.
{"formula": "Cr2NiIr", "space_group": "P4/mmm", "property": "orbital make-up of the electronic states", "method": {"name": "r²SCAN, with Löwdin's projections of the states", "program": "our DFT code", "known_error": "In our tests on 61 crystals, our DFT code and VASP agreed within 0.05 eV on a centre and 1 point on a share nine times in ten, but another choice of orbitals often changes a share by 10 to 60% of itself, and typically moves a centre by 0.1 eV, or by 0.3 for an early metal's d and 0.7 for a metal's p."}, "notes": ["Our DFT code projects the states on free atoms' orbitals, made orthogonal by Löwdin's method, and our own script averages over energy, so counts and shares are approximate.", "A shell's centre is the mean energy of the middle 80% of its filled states, over all its element's atoms, and its marks are the means around their 10% and 90% points. Its count includes its share of the bonds, so a formally empty shell has one too.", "Energies are from the Fermi level, and states are counted down to −12 eV, or −17 for Cr 3d. A shell may have gaps between its marks, so its centre is a mean and needn't be a level. Weight in a distant band can pull a mark far out, and the centre too.", "Densities of states are of both spins, and are converged to about 5%, except beside narrow peaks and in dips. Those at the Fermi level are averaged over about 0.1 eV, so beside a steep edge they take in its tail.", "The rest of the states lies in shells that aren't named, such as most elements' outer s, or in no orbital, as between the atoms. Most metals' empty p shells aren't projected on, so their neighbours' counts and shares take in part of that weight.", "These states are calculated without spin–orbit coupling, which would split Ir 5d.", "The remaining notes are on the crystal's structure and ground state.", "r²SCAN can give a metal moments that are too large, or that the real one lacks, and can choose the wrong order.", "r²SCAN's large moments on Cr made several metals' volumes over 5% too large in our tests."], "structure": {"cell": {"a": 3.684, "c": 3.705}, "sites": [["Cr", "2e", 0, 0.5, 0.5], ["Ni", "1a", 0, 0, 0], ["Ir", "1c", 0.5, 0.5, 0]], "relaxed_in": "r²SCAN", "starting_structure": "a calculated one from the Alexandria database"}, "values": {"filled_shells": {"Cr 3d": {"electrons_per_atom": 5.0, "centre_eV": -2.1, "lower_mark_eV": -4.6, "upper_mark_eV": -0.4}, "Ni 3d": {"electrons_per_atom": 8.7, "centre_eV": -2.12, "lower_mark_eV": -4.0, "upper_mark_eV": -0.9}, "Ir 5d": {"electrons_per_atom": 8.0, "centre_eV": -3.33, "lower_mark_eV": -5.1, "upper_mark_eV": -0.8}}, "states_at_the_fermi_level_per_eV_per_atom": 0.72, "mean_states_per_eV_per_atom_in_ranges_from_the_fermi_level": {"−1.5 to 0 eV": 1.5, "−0.3 to 0 eV": 1.09, "0 to 0.3 eV": 0.55, "0 to 1.5 eV": 0.5}, "shares_at_the_fermi_level_percent": {"Cr 3d": 49, "Ir 5d": 21, "Ni 3d": 13, "the rest": 17}, "states_at_the_fermi_level_per_eV_per_atom_of_its_element": {"Cr 3d": 0.7, "Ni 3d": 0.38, "Ir 5d": 0.6}}, "ground_state": {"method": "r²SCAN", "program": "our DFT code", "energy_above_hull_meV_per_atom": 0, "magnetic_order": "antiferromagnetic"}, "notes_on_the_results": {"notes": ["Within 1.5 eV of the Fermi level the density of states, per eV and atom and averaged over about 0.1 eV, is highest (2.02) at the lower end of that range. Within 1.5 eV of the Fermi level it is lowest (0.13) at +1.30 eV."]}, "run_times": {"this_property": ["Our DFT code, r²SCAN single point with density of states (4 atoms, 10×10×10 k-mesh, 18×18×18 k-mesh for the density of states, spin-polarised): 36 s on 16 vCPUs (Intel Xeon)."]}}